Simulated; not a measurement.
{"material": "amorphous Hf₀.₇Pr₀.₃O₁.₃₅N₀.₃₄ on GaN", "family": "amorphous insulators on GaN and silicon carbide", "design": {"channel": "GaN", "host": "Hf", "guest": "Pr", "share": 0.3, "nitrogen": 0.2}, "what": "one periodic stack of amorphous Hf₀.₇Pr₀.₃O₁.₃₅N₀.₃₄ and GaN(0001), with two interfaces", "formula": "Ga120Hf28Pr12H18N136O59", "method": "Quenched from the melt with the learned potential PET-MAD, and partly relaxed in r²SCAN (our DFT code) with the channel's inner planes held. The barriers use this stack's line-up, HSE06 edges for the channel, and dielectric-dependent PBE0 edges for the vibrating glass. The channel is two mirrored halves, whose backs are capped with hydrogen and face each other across a gap.", "check_against_measurements": {"summary": "Barriers for holes were compared with 18 photoemission values from three groups, mostly of simple oxides on GaN. A change of insulator within one group's values was 0.63 eV off, against 1.03 eV for predicting no change, but among the metal oxides alone it was hardly better than predicting no change. Barriers for electrons failed the same check (1.6 eV off, no better than no change), and oxynitrides, the interface's own dipole and the other properties are unchecked.", "properties": {"barrier for holes": {"bar": "missed, with an error in a change of 0.63 eV, where 0.5 was allowed and predicting no change gives 1.03", "least_change_taken_as_resolved": "0.65 eV"}}, "failed": {"barrier for electrons": "an error in a change of 1.63 eV, against a bar of 0.50 and 1.60 for predicting no change"}}, "known_limit": "Against 12 measured cases on GaN and SiC, ten of this method's conduction edges were within about 0.8 eV, as often high as low. MgO's was about 3 eV too low, and that of an oxide of Al and Ti 1.5 eV too high. So a change in the barrier for electrons between insulators was no better than predicting none. Where our DFT code holds a lanthanide's 4f shell in the core, it uses pslibrary's PAW files with an added f projector. That projector was set by agreement with VASP, so a repeat in VASP isn't wholly independent.", "caveats": ["The learned potential treated Pr as La. DFT has Pr with its 4f shell in the core, so the edges leave out any 4f levels.", "By our own rule, a cell is partly crystallised if its cations' strongest Bragg peak is over half a perfect crystal's. Glassy ones have 0.15 to 0.4 of it, and some lie between.", "The hybrid's gaps of these glasses can miss those of real films by about 2 eV either way. Silica's is 9.9 eV against a measured 8.9 (Afanas'ev and Stesmans, 2000), and MgO's barriers on GaN are 2.3 eV for holes and 0.1 for electrons, against a measured 1.2 and 2.8 (Supardan and colleagues, 2019)."], "against_photoemission": "This very pair wasn't compared. In the check's HfO₂ on GaN, the barrier for holes is 0.31 eV above the median of 2 series of measurements (whose values span 1.3 eV). Nitrogen moves the valence edge, and this design may miss by another amount.", "quench_ps": 13.8, "partly_crystallised": false, "strongest_bragg_peak_of_the_cations": 0.32, "barriers_ev": {"electrons": 1.582, "holes": -0.36}, "r2scan_gap_at_one_k_point_ev": 1.639, "largest_force_left_ev_angstrom": 0.065, "structure_from_learned_potential": {"lattice_angstrom": [[9.567, 5.524, 0.0], [-9.567, 5.524, 0.0], [0.0, 0.0, 46.132]], "sites_fractional": [["Ga", 0.9966, 0.4934, 0.6072], ["Ga", 0.1559, 0.8225, 0.6038], ["Ga", 0.9968, 0.9928, 0.6086], ["Ga", 0.1633, 0.3273, 0.6078], ["Ga", 0.329, 0.6606, 0.609], ["Ga", 0.3288, 0.1617, 0.6079], ["Ga", 0.4958, 0.4974, 0.6082], ["Ga", 0.6625, 0.8264, 0.6106], ["Ga", 0.5, 0.9957, 0.6088], ["Ga", 0.6626, 0.3277, 0.6074], ["Ga", 0.8261, 0.6611, 0.6091], ["Ga", 0.8327, 0.163, 0.6037], ["N", 0.1642, 0.66, 0.5936], ["N", 0.3295, 0.9927, 0.5948], ["N", 0.1621, 0.16, 0.5939], ["N", 0.3296, 0.4961, 0.5942], ["N", 0.4978, 0.8276, 0.5958], ["N", 0.4961, 0.3297, 0.5942], ["N", 0.6623, 0.6635, 0.5947], ["N", 0.8282, 0.9906, 0.5943], ["N", 0.6622, 0.1615, 0.5937], ["N", 0.8296, 0.4966, 0.5948], ["N", 0.9913, 0.8256, 0.5933], ["N", 0.0003, 0.3307, 0.5929], ["Ga", 0.1669, 0.6651, 0.5513], ["Ga", 0.3337, 0.9999, 0.5518], ["Ga", 0.166, 0.166, 0.5518], ["Ga", 0.333, 0.4996, 0.552], ["Ga", 0.5002, 0.8323, 0.5526], ["Ga", 0.4995, 0.3333, 0.5518], ["Ga", 0.6662, 0.6667, 0.5522], ["Ga", 0.8325, 0.9974, 0.5518], ["Ga", 0.6654, 0.1661, 0.5513], ["Ga", 0.833, 0.5002, 0.5521], ["Ga", 0.998, 0.8324, 0.5512], ["Ga", 0.0012, 0.3338, 0.551], ["N", 0.0, 0.5, 0.538], ["N", 0.1667, 0.8333, 0.538], ["N", 0.0, 0.0, 0.538], ["N", 0.1667, 0.3333, 0.538], ["N", 0.3333, 0.6667, 0.538], ["N", 0.3333, 0.1667, 0.538], ["N", 0.5, 0.5, 0.538], ["N", 0.6667, 0.8333, 0.538], ["N", 0.5, 0.0, 0.538], ["N", 0.6667, 0.3333, 0.538], ["N", 0.8333, 0.6667, 0.538], ["N", 0.8333, 0.1667, 0.538], ["Ga", 0.0, 0.5, 0.4956], ["Ga", 0.1667, 0.8333, 0.4956], ["Ga", 0.0, 0.0, 0.4956], ["Ga", 0.1667, 0.3333, 0.4956], ["Ga", 0.3333, 0.6667, 0.4956], ["Ga", 0.3333, 0.1667, 0.4956], ["Ga", 0.5, 0.5, 0.4956], ["Ga", 0.6667, 0.8333, 0.4956], ["Ga", 0.5, 0.0, 0.4956], ["Ga", 0.6667, 0.3333, 0.4956], ["Ga", 0.8333, 0.6667, 0.4956], ["Ga", 0.8333, 0.1667, 0.4956], ["N", 0.1667, 0.6667, 0.4817], ["N", 0.3333, 1.0, 0.4817], ["N", 0.1667, 0.1667, 0.4817], ["N", 0.3333, 0.5, 0.4817], ["N", 0.5, 0.8333, 0.4817], ["N", 0.5, 0.3333, 0.4817], ["N", 0.6667, 0.6667, 0.4817], ["N", 0.8333, 1.0, 0.4817], ["N", 0.6667, 0.1667, 0.4817], ["N", 0.8333, 0.5, 0.4817], ["N", 0.0, 0.8333, 0.4817], ["N", 1.0, 0.3333, 0.4817], ["Ga", 0.1667, 0.6667, 0.4393], ["Ga", 0.3333, 1.0, 0.4393], ["Ga", 0.1667, 0.1667, 0.4393], ["Ga", 0.3333, 0.5, 0.4393], ["Ga", 0.5, 0.8333, 0.4393], ["Ga", 0.5, 0.3333, 0.4393], ["Ga", 0.6667, 0.6667, 0.4393], ["Ga", 0.8333, 1.0, 0.4393], ["Ga", 0.6667, 0.1667, 0.4393], ["Ga", 0.8333, 0.5, 0.4393], ["Ga", 0.0, 0.8333, 0.4393], ["Ga", 1.0, 0.3333, 0.4393], ["N", 0.0, 0.5, 0.4254], ["N", 0.1667, 0.8333, 0.4254], ["N", 0.0, 0.0, 0.4254], ["N", 0.1667, 0.3333, 0.4254], ["N", 0.3333, 0.6667, 0.4254], ["N", 0.3333, 0.1667, 0.4254], ["N", 0.5, 0.5, 0.4254], ["N", 0.6667, 0.8333, 0.4254], ["N", 0.5, 0.0, 0.4254], ["N", 0.6667, 0.3333, 0.4254], ["N", 0.8333, 0.6667, 0.4254], ["N", 0.8333, 0.1667, 0.4254], ["Ga", 0.0, 0.5, 0.383], ["Ga", 0.1667, 0.8333, 0.383], ["Ga", 0.0, 0.0, 0.383], ["Ga", 0.1667, 0.3333, 0.383], ["Ga", 0.3333, 0.6667, 0.383], ["Ga", 0.3333, 0.1667, 0.383], ["Ga", 0.5, 0.5, 0.383], ["Ga", 0.6667, 0.8333, 0.383], ["Ga", 0.5, 0.0, 0.383], ["Ga", 0.6667, 0.3333, 0.383], ["Ga", 0.8333, 0.6667, 0.383], ["Ga", 0.8333, 0.1667, 0.383], ["N", 0.1667, 0.6667, 0.3691], ["N", 0.3333, 1.0, 0.3691], ["N", 0.1667, 0.1667, 0.3691], ["N", 0.3333, 0.5, 0.3691], ["N", 0.5, 0.8333, 0.3691], ["N", 0.5, 0.3333, 0.3691], ["N", 0.6667, 0.6667, 0.3691], ["N", 0.8333, 1.0, 0.3691], ["N", 0.6667, 0.1667, 0.3691], ["N", 0.8333, 0.5, 0.3691], ["N", 0.0, 0.8333, 0.3691], ["N", 1.0, 0.3333, 0.3691], ["H", 0.3333, 1.0, 0.347], ["H", 0.1667, 0.1667, 0.347], ["H", 0.3333, 0.5, 0.347], ["H", 0.5, 0.8333, 0.347], ["H", 0.6667, 0.6667, 0.347], ["H", 0.6667, 0.1667, 0.347], ["H", 0.8333, 0.5, 0.347], ["H", 0.0, 0.8333, 0.347], ["H", 1.0, 0.3333, 0.347], ["Ga", 0.0012, 0.4973, 0.0015], ["Ga", 0.161, 0.8292, 0.0009], ["Ga", 0.0043, 0.0028, 0.9993], ["Ga", 0.1719, 0.34, 0.9996], ["Ga", 0.335, 0.6728, 0.9987], ["Ga", 0.337, 0.1737, 0.0099], ["Ga", 0.5009, 0.5086, 0.9997], ["Ga", 0.6647, 0.8403, 0.9977], ["Ga", 0.5022, 0.0075, 0.0004], ["Ga", 0.6755, 0.3451, 0.0023], ["Ga", 0.8342, 0.6734, 0.9994], ["Ga", 0.8347, 0.1694, 0.0009], ["N", 0.1685, 0.6673, 0.014], ["N", 0.332, 0.0022, 0.0137], ["N", 0.1685, 0.1721, 0.0142], ["N", 0.3352, 0.5065, 0.0136], ["N", 0.4998, 0.84, 0.0133], ["N", 0.5045, 0.3422, 0.0143], ["N", 0.6664, 0.6736, 0.013], ["N", 0.8354, 0.0017, 0.0129], ["N", 0.6676, 0.1726, 0.0144], ["N", 0.8403, 0.5099, 0.0148], ["N", 0.0003, 0.8368, 0.0146], ["N", 0.0035, 0.3323, 0.0149], ["Ga", 0.1674, 0.6662, 0.0563], ["Ga", 0.3331, 0.9975, 0.0574], ["Ga", 0.1636, 0.1671, 0.0574], ["Ga", 0.3335, 0.5012, 0.056], ["Ga", 0.5003, 0.8333, 0.0559], ["Ga", 0.5032, 0.3373, 0.0578], ["Ga", 0.6673, 0.6685, 0.0557], ["Ga", 0.8329, 0.9994, 0.0557], ["Ga", 0.6672, 0.1671, 0.0566], ["Ga", 0.8354, 0.5025, 0.0568], ["Ga", 0.9995, 0.8333, 0.0564], ["Ga", 0.0004, 0.3331, 0.0567], ["N", 0.0, 0.5, 0.0702], ["N", 0.1667, 0.8333, 0.0702], ["N", 0.0, 0.0, 0.0702], ["N", 0.1667, 0.3333, 0.0702], ["N", 0.3333, 0.6667, 0.0702], ["N", 0.3333, 0.1667, 0.0702], ["N", 0.5, 0.5, 0.0702], ["N", 0.6667, 0.8333, 0.0702], ["N", 0.5, 0.0, 0.0702], ["N", 0.6667, 0.3333, 0.0702], ["N", 0.8333, 0.6667, 0.0702], ["N", 0.8333, 0.1667, 0.0702], ["Ga", 0.0, 0.5, 0.1126], ["Ga", 0.1667, 0.8333, 0.1126], ["Ga", 0.0, 0.0, 0.1126], ["Ga", 0.1667, 0.3333, 0.1126], ["Ga", 0.3333, 0.6667, 0.1126], ["Ga", 0.3333, 0.1667, 0.1126], ["Ga", 0.5, 0.5, 0.1126], ["Ga", 0.6667, 0.8333, 0.1126], ["Ga", 0.5, 0.0, 0.1126], ["Ga", 0.6667, 0.3333, 0.1126], ["Ga", 0.8333, 0.6667, 0.1126], ["Ga", 0.8333, 0.1667, 0.1126], ["N", 0.1667, 0.6667, 0.1265], ["N", 0.3333, 1.0, 0.1265], ["N", 0.1667, 0.1667, 0.1265], ["N", 0.3333, 0.5, 0.1265], ["N", 0.5, 0.8333, 0.1265], ["N", 0.5, 0.3333, 0.1265], ["N", 0.6667, 0.6667, 0.1265], ["N", 0.8333, 1.0, 0.1265], ["N", 0.6667, 0.1667, 0.1265], ["N", 0.8333, 0.5, 0.1265], ["N", 0.0, 0.8333, 0.1265], ["N", 1.0, 0.3333, 0.1265], ["Ga", 0.1667, 0.6667, 0.1689], ["Ga", 0.3333, 1.0, 0.1689], ["Ga", 0.1667, 0.1667, 0.1689], ["Ga", 0.3333, 0.5, 0.1689], ["Ga", 0.5, 0.8333, 0.1689], ["Ga", 0.5, 0.3333, 0.1689], ["Ga", 0.6667, 0.6667, 0.1689], ["Ga", 0.8333, 1.0, 0.1689], ["Ga", 0.6667, 0.1667, 0.1689], ["Ga", 0.8333, 0.5, 0.1689], ["Ga", 0.0, 0.8333, 0.1689], ["Ga", 1.0, 0.3333, 0.1689], ["N", 0.0, 0.5, 0.1828], ["N", 0.1667, 0.8333, 0.1828], ["N", 0.0, 0.0, 0.1828], ["N", 0.1667, 0.3333, 0.1828], ["N", 0.3333, 0.6667, 0.1828], ["N", 0.3333, 0.1667, 0.1828], ["N", 0.5, 0.5, 0.1828], ["N", 0.6667, 0.8333, 0.1828], ["N", 0.5, 0.0, 0.1828], ["N", 0.6667, 0.3333, 0.1828], ["N", 0.8333, 0.6667, 0.1828], ["N", 0.8333, 0.1667, 0.1828], ["Ga", 0.0, 0.5, 0.2252], ["Ga", 0.1667, 0.8333, 0.2252], ["Ga", 0.0, 0.0, 0.2252], ["Ga", 0.1667, 0.3333, 0.2252], ["Ga", 0.3333, 0.6667, 0.2252], ["Ga", 0.3333, 0.1667, 0.2252], ["Ga", 0.5, 0.5, 0.2252], ["Ga", 0.6667, 0.8333, 0.2252], ["Ga", 0.5, 0.0, 0.2252], ["Ga", 0.6667, 0.3333, 0.2252], ["Ga", 0.8333, 0.6667, 0.2252], ["Ga", 0.8333, 0.1667, 0.2252], ["N", 0.1667, 0.6667, 0.2391], ["N", 0.3333, 1.0, 0.2391], ["N", 0.1667, 0.1667, 0.2391], ["N", 0.3333, 0.5, 0.2391], ["N", 0.5, 0.8333, 0.2391], ["N", 0.5, 0.3333, 0.2391], ["N", 0.6667, 0.6667, 0.2391], ["N", 0.8333, 1.0, 0.2391], ["N", 0.6667, 0.1667, 0.2391], ["N", 0.8333, 0.5, 0.2391], ["N", 0.0, 0.8333, 0.2391], ["N", 1.0, 0.3333, 0.2391], ["H", 0.3333, 1.0, 0.2612], ["H", 0.1667, 0.1667, 0.2612], ["H", 0.3333, 0.5, 0.2612], ["H", 0.5, 0.8333, 0.2612], ["H", 0.6667, 0.6667, 0.2612], ["H", 0.6667, 0.1667, 0.2612], ["H", 0.8333, 0.5, 0.2612], ["H", 0.0, 0.8333, 0.2612], ["H", 1.0, 0.3333, 0.2612], ["O", 0.2092, 0.7329, 0.7762], ["O", 0.6904, 0.3743, 0.9628], ["Hf", 0.4573, 0.4151, 0.7321], ["O", 0.3072, 0.0817, 0.8574], ["Pr", 0.846, 0.8762, 0.9314], ["O", 0.179, 0.3215, 0.6478], ["N", 0.9673, 0.7474, 0.7514], ["Hf", 0.7486, 0.8981, 0.8246], ["O", 0.8437, 0.1643, 0.6432], ["O", 0.0065, 0.0317, 0.7503], ["Pr", 0.265, 0.0306, 0.9389], ["O", 0.8211, 0.8052, 0.702], ["O", 0.0543, 0.6502, 0.8773], ["O", 0.4815, 0.9804, 0.6492], ["Hf", 0.8022, 0.1707, 0.8807], ["O", 0.6235, 0.5184, 0.7615], ["O", 0.4641, 0.9638, 0.7993], ["N", 0.4976, 0.5022, 0.6496], ["O", 0.464, 0.4658, 0.9013], ["Hf", 0.575, 0.9275, 0.7685], ["Hf", 0.3181, 0.4855, 0.6756], ["O", 0.529, 0.2592, 0.81], ["N", 0.1588, 0.4822, 0.9123], ["N", 0.782, 0.5968, 0.906], ["Hf", 0.8533, 0.8409, 0.7506], ["O", 0.9383, 0.3415, 0.8541], ["Hf", 0.8486, 0.663, 0.8661], ["O", 0.3599, 0.6864, 0.9583], ["O", 0.1576, 0.9794, 0.6936], ["Hf", 0.4948, 0.3328, 0.6673], ["O", 0.3226, 0.885, 0.9081], ["Pr", 0.8219, 0.5114, 0.7376], ["O", 0.4812, 0.966, 0.7374], ["N", 0.328, 0.3206, 0.6955], ["Hf", 0.3586, 0.0519, 0.8148], ["O", 0.0054, 0.4737, 0.9623], ["Hf", 0.506, 0.6455, 0.8646], ["O", 0.176, 0.2123, 0.8137], ["O", 0.7473, 0.4999, 0.8408], ["Hf", 0.6212, 0.4645, 0.8033], ["N", 0.3286, 0.1524, 0.6494], ["O", 0.0989, 0.9366, 0.903], ["N", 0.5333, 0.2609, 0.9173], ["Hf", 0.3421, 0.7359, 0.8123], ["O", 0.8416, 0.3188, 0.9125], ["Hf", 0.6626, 0.2047, 0.9378], ["O", 0.4555, 0.728, 0.7769], ["O", 0.7344, 0.9457, 0.7428], ["Pr", 0.7882, 0.2749, 0.814], ["O", 0.254, 0.8407, 0.8332], ["Pr", 0.002, 0.6282, 0.9318], ["Pr", 0.2466, 0.9265, 0.7404], ["Hf", 0.3545, 0.5336, 0.9296], ["O", 0.3345, 0.4097, 0.7715], ["O", 0.7233, 0.0709, 0.6948], ["O", 0.0637, 0.2808, 0.759], ["Pr", 0.0284, 0.7485, 0.7994], ["O", 0.658, 0.8643, 0.9577], ["O", 0.8145, 0.6714, 0.6497], ["Hf", 0.8383, 0.0191, 0.668], ["O", 0.8304, 0.6838, 0.9597], ["O", 0.9606, 0.1535, 0.9065], ["Hf", 0.9017, 0.1532, 0.7328], ["O", 0.3107, 0.6437, 0.6497], ["O", 0.647, 0.0418, 0.9106], ["O", 0.1687, 0.5056, 0.6995], ["N", 0.9923, 0.9805, 0.6497], ["N", 0.2864, 0.8261, 0.6947], ["Hf", 0.1941, 0.8649, 0.8738], ["Hf", 0.1418, 0.6378, 0.6748], ["O", 0.6524, 0.3158, 0.6478], ["Pr", 0.5124, 0.8617, 0.6941], ["O", 0.6639, 0.8263, 0.6534], ["O", 0.7291, 0.7534, 0.8594], ["O", 0.4918, 0.5051, 0.9593], ["O", 0.1869, 0.3438, 0.8603], ["O", 0.1928, 0.5206, 0.8023], ["Hf", 0.2848, 0.4206, 0.821], ["O", 0.8291, 0.1875, 0.9614], ["Hf", 0.4895, 0.8607, 0.9305], ["O", 0.7422, 0.043, 0.7976], ["Hf", 0.1587, 0.1562, 0.6744], ["N", 0.9945, 0.153, 0.6962], ["O", 0.3513, 0.2094, 0.7458], ["Hf", 0.6448, 0.6397, 0.6803], ["N", 0.4851, 0.714, 0.9056], ["Pr", 0.0885, 0.1096, 0.8629], ["O", 0.0147, 0.8446, 0.8496], ["O", 0.1304, 0.7997, 0.6454], ["Hf", 0.3019, 0.9605, 0.663], ["Hf", 0.0105, 0.3107, 0.9366], ["O", 0.6595, 0.1872, 0.8559], ["O", 0.8533, 0.0506, 0.8533], ["Hf", 0.1868, 0.1826, 0.7706], ["Pr", 0.2184, 0.5307, 0.7529], ["O", 0.0314, 0.0076, 0.9599], ["O", 0.1615, 0.824, 0.9613], ["N", 0.205, 0.0052, 0.7879], ["N", 0.4789, 0.6109, 0.7064], ["Pr", 0.5282, 0.3052, 0.8681], ["O", 0.812, 0.471, 0.7888], ["N", 0.6239, 0.4555, 0.7017], ["O", 0.5496, 0.8069, 0.8336], ["N", 0.4889, 0.4887, 0.833], ["Hf", 0.1262, 0.4922, 0.8703], ["Hf", 0.9729, 0.8084, 0.6756], ["O", 0.9752, 0.6353, 0.6937], ["O", 0.0009, 0.487, 0.6469], ["O", 0.185, 0.3459, 0.9593], ["O", 0.8571, 0.3123, 0.729], ["Pr", 0.8253, 0.3129, 0.6769], ["Hf", 0.6159, 0.4667, 0.9319], ["O", 0.8112, 0.8072, 0.7946], ["O", 0.4976, 0.0303, 0.9599], ["N", 0.3134, 0.6107, 0.85]]}, "structure_after_r2scan": {"lattice_angstrom": [[9.567, 5.524, 0.0], [-9.567, 5.524, 0.0], [0.0, 0.0, 46.132]], "sites_fractional": [["Ga", 0.998, 0.4937, 0.6075], ["Ga", 0.157, 0.8229, 0.6043], ["Ga", 0.9976, 0.9932, 0.6095], ["Ga", 0.1647, 0.3277, 0.6081], ["Ga", 0.3296, 0.6604, 0.6092], ["Ga", 0.33, 0.1624, 0.6085], ["Ga", 0.4973, 0.4978, 0.6088], ["Ga", 0.6629, 0.8267, 0.6109], ["Ga", 0.5, 0.995, 0.6088], ["Ga", 0.6638, 0.3279, 0.6076], ["Ga", 0.8278, 0.6623, 0.6095], ["Ga", 0.8335, 0.1639, 0.6039], ["N", 0.1652, 0.6605, 0.5936], ["N", 0.3301, 0.9929, 0.5947], ["N", 0.163, 0.1602, 0.5941], ["N", 0.3309, 0.4964, 0.5943], ["N", 0.4982, 0.8273, 0.5956], ["N", 0.4976, 0.3302, 0.5943], ["N", 0.664, 0.6644, 0.5949], ["N", 0.8286, 0.9912, 0.5945], ["N", 0.6626, 0.1615, 0.5937], ["N", 0.8309, 0.4972, 0.5949], ["N", 0.9928, 0.8263, 0.5936], ["N", 0.0016, 0.331, 0.5929], ["Ga", 0.1671, 0.6653, 0.5516], ["Ga", 0.3336, 1.0, 0.5521], ["Ga", 0.166, 0.1658, 0.5522], ["Ga", 0.3331, 0.4996, 0.5523], ["Ga", 0.5003, 0.8323, 0.5528], ["Ga", 0.4994, 0.3333, 0.5522], ["Ga", 0.6664, 0.6668, 0.5526], ["Ga", 0.8325, 0.9973, 0.5522], ["Ga", 0.6653, 0.166, 0.5516], ["Ga", 0.833, 0.5003, 0.5524], ["Ga", 0.998, 0.8327, 0.5517], ["Ga", 0.0015, 0.3339, 0.5513], ["N", 0.0, 0.5, 0.538], ["N", 0.1667, 0.8333, 0.538], ["N", 0.0, 0.0, 0.538], ["N", 0.1667, 0.3333, 0.538], ["N", 0.3333, 0.6667, 0.538], ["N", 0.3333, 0.1667, 0.538], ["N", 0.5, 0.5, 0.538], ["N", 0.6667, 0.8333, 0.538], ["N", 0.5, 0.0, 0.538], ["N", 0.6667, 0.3333, 0.538], ["N", 0.8333, 0.6667, 0.538], ["N", 0.8333, 0.1667, 0.538], ["Ga", 0.0, 0.5, 0.4956], ["Ga", 0.1667, 0.8333, 0.4956], ["Ga", 0.0, 0.0, 0.4956], ["Ga", 0.1667, 0.3333, 0.4956], ["Ga", 0.3333, 0.6667, 0.4956], ["Ga", 0.3333, 0.1667, 0.4956], ["Ga", 0.5, 0.5, 0.4956], ["Ga", 0.6667, 0.8333, 0.4956], ["Ga", 0.5, 0.0, 0.4956], ["Ga", 0.6667, 0.3333, 0.4956], ["Ga", 0.8333, 0.6667, 0.4956], ["Ga", 0.8333, 0.1667, 0.4956], ["N", 0.1667, 0.6667, 0.4817], ["N", 0.3333, 1.0, 0.4817], ["N", 0.1667, 0.1667, 0.4817], ["N", 0.3333, 0.5, 0.4817], ["N", 0.5, 0.8333, 0.4817], ["N", 0.5, 0.3333, 0.4817], ["N", 0.6667, 0.6667, 0.4817], ["N", 0.8333, 1.0, 0.4817], ["N", 0.6667, 0.1667, 0.4817], ["N", 0.8333, 0.5, 0.4817], ["N", 0.0, 0.8333, 0.4817], ["N", 1.0, 0.3333, 0.4817], ["Ga", 0.1667, 0.6667, 0.4393], ["Ga", 0.3333, 1.0, 0.4393], ["Ga", 0.1667, 0.1667, 0.4393], ["Ga", 0.3333, 0.5, 0.4393], ["Ga", 0.5, 0.8333, 0.4393], ["Ga", 0.5, 0.3333, 0.4393], ["Ga", 0.6667, 0.6667, 0.4393], ["Ga", 0.8333, 1.0, 0.4393], ["Ga", 0.6667, 0.1667, 0.4393], ["Ga", 0.8333, 0.5, 0.4393], ["Ga", 0.0, 0.8333, 0.4393], ["Ga", 1.0, 0.3333, 0.4393], ["N", 0.0, 0.5, 0.4254], ["N", 0.1667, 0.8333, 0.4254], ["N", 0.0, 0.0, 0.4254], ["N", 0.1667, 0.3333, 0.4254], ["N", 0.3333, 0.6667, 0.4254], ["N", 0.3333, 0.1667, 0.4254], ["N", 0.5, 0.5, 0.4254], ["N", 0.6667, 0.8333, 0.4254], ["N", 0.5, 0.0, 0.4254], ["N", 0.6667, 0.3333, 0.4254], ["N", 0.8333, 0.6667, 0.4254], ["N", 0.8333, 0.1667, 0.4254], ["Ga", 0.0, 0.5, 0.383], ["Ga", 0.1667, 0.8333, 0.383], ["Ga", 0.0, 0.0, 0.383], ["Ga", 0.1667, 0.3333, 0.383], ["Ga", 0.3333, 0.6667, 0.383], ["Ga", 0.3333, 0.1667, 0.383], ["Ga", 0.5, 0.5, 0.383], ["Ga", 0.6667, 0.8333, 0.383], ["Ga", 0.5, 0.0, 0.383], ["Ga", 0.6667, 0.3333, 0.383], ["Ga", 0.8333, 0.6667, 0.383], ["Ga", 0.8333, 0.1667, 0.383], ["N", 0.1667, 0.6667, 0.3691], ["N", 0.3333, 1.0, 0.3691], ["N", 0.1667, 0.1667, 0.3691], ["N", 0.3333, 0.5, 0.3691], ["N", 0.5, 0.8333, 0.3691], ["N", 0.5, 0.3333, 0.3691], ["N", 0.6667, 0.6667, 0.3691], ["N", 0.8333, 1.0, 0.3691], ["N", 0.6667, 0.1667, 0.3691], ["N", 0.8333, 0.5, 0.3691], ["N", 0.0, 0.8333, 0.3691], ["N", 1.0, 0.3333, 0.3691], ["H", 0.3333, 1.0, 0.347], ["H", 0.1667, 0.1667, 0.347], ["H", 0.3333, 0.5, 0.347], ["H", 0.5, 0.8333, 0.347], ["H", 0.6667, 0.6667, 0.347], ["H", 0.6667, 0.1667, 0.347], ["H", 0.8333, 0.5, 0.347], ["H", 0.0, 0.8333, 0.347], ["H", 1.0, 0.3333, 0.347], ["Ga", 0.003, 0.4988, 0.0009], ["Ga", 0.1622, 0.8297, 0.9998], ["Ga", 0.0071, 0.0039, 0.9988], ["Ga", 0.1729, 0.3409, 0.9993], ["Ga", 0.3374, 0.6741, 0.9981], ["Ga", 0.3374, 0.1736, 0.0097], ["Ga", 0.5018, 0.509, 0.9994], ["Ga", 0.6674, 0.8415, 0.9969], ["Ga", 0.5038, 0.0081, 0.9999], ["Ga", 0.6772, 0.3459, 0.0018], ["Ga", 0.8361, 0.6745, 0.999], ["Ga", 0.8364, 0.1705, 0.0005], ["N", 0.1708, 0.6687, 0.0138], ["N", 0.3331, 0.0023, 0.0136], ["N", 0.1699, 0.1735, 0.0145], ["N", 0.3366, 0.5075, 0.0136], ["N", 0.5024, 0.8412, 0.0132], ["N", 0.5055, 0.3423, 0.0142], ["N", 0.6676, 0.6742, 0.013], ["N", 0.8377, 0.0028, 0.0128], ["N", 0.6691, 0.1735, 0.0143], ["N", 0.8417, 0.5107, 0.0148], ["N", 0.0027, 0.8379, 0.0145], ["N", 0.0049, 0.3337, 0.0148], ["Ga", 0.1676, 0.6664, 0.0559], ["Ga", 0.333, 0.9973, 0.057], ["Ga", 0.1636, 0.1672, 0.0571], ["Ga", 0.3335, 0.5014, 0.0557], ["Ga", 0.5007, 0.8335, 0.0555], ["Ga", 0.5034, 0.3375, 0.0573], ["Ga", 0.6675, 0.6688, 0.0553], ["Ga", 0.8332, 0.9995, 0.0553], ["Ga", 0.6673, 0.1672, 0.0563], ["Ga", 0.8358, 0.5029, 0.0564], ["Ga", 0.9998, 0.8335, 0.0561], ["Ga", 0.0005, 0.3333, 0.0564], ["N", 0.0, 0.5, 0.0702], ["N", 0.1667, 0.8333, 0.0702], ["N", 0.0, 0.0, 0.0702], ["N", 0.1667, 0.3333, 0.0702], ["N", 0.3333, 0.6667, 0.0702], ["N", 0.3333, 0.1667, 0.0702], ["N", 0.5, 0.5, 0.0702], ["N", 0.6667, 0.8333, 0.0702], ["N", 0.5, 0.0, 0.0702], ["N", 0.6667, 0.3333, 0.0702], ["N", 0.8333, 0.6667, 0.0702], ["N", 0.8333, 0.1667, 0.0702], ["Ga", 0.0, 0.5, 0.1126], ["Ga", 0.1667, 0.8333, 0.1126], ["Ga", 0.0, 0.0, 0.1126], ["Ga", 0.1667, 0.3333, 0.1126], ["Ga", 0.3333, 0.6667, 0.1126], ["Ga", 0.3333, 0.1667, 0.1126], ["Ga", 0.5, 0.5, 0.1126], ["Ga", 0.6667, 0.8333, 0.1126], ["Ga", 0.5, 0.0, 0.1126], ["Ga", 0.6667, 0.3333, 0.1126], ["Ga", 0.8333, 0.6667, 0.1126], ["Ga", 0.8333, 0.1667, 0.1126], ["N", 0.1667, 0.6667, 0.1265], ["N", 0.3333, 1.0, 0.1265], ["N", 0.1667, 0.1667, 0.1265], ["N", 0.3333, 0.5, 0.1265], ["N", 0.5, 0.8333, 0.1265], ["N", 0.5, 0.3333, 0.1265], ["N", 0.6667, 0.6667, 0.1265], ["N", 0.8333, 1.0, 0.1265], ["N", 0.6667, 0.1667, 0.1265], ["N", 0.8333, 0.5, 0.1265], ["N", 0.0, 0.8333, 0.1265], ["N", 1.0, 0.3333, 0.1265], ["Ga", 0.1667, 0.6667, 0.1689], ["Ga", 0.3333, 1.0, 0.1689], ["Ga", 0.1667, 0.1667, 0.1689], ["Ga", 0.3333, 0.5, 0.1689], ["Ga", 0.5, 0.8333, 0.1689], ["Ga", 0.5, 0.3333, 0.1689], ["Ga", 0.6667, 0.6667, 0.1689], ["Ga", 0.8333, 1.0, 0.1689], ["Ga", 0.6667, 0.1667, 0.1689], ["Ga", 0.8333, 0.5, 0.1689], ["Ga", 0.0, 0.8333, 0.1689], ["Ga", 1.0, 0.3333, 0.1689], ["N", 0.0, 0.5, 0.1828], ["N", 0.1667, 0.8333, 0.1828], ["N", 0.0, 0.0, 0.1828], ["N", 0.1667, 0.3333, 0.1828], ["N", 0.3333, 0.6667, 0.1828], ["N", 0.3333, 0.1667, 0.1828], ["N", 0.5, 0.5, 0.1828], ["N", 0.6667, 0.8333, 0.1828], ["N", 0.5, 0.0, 0.1828], ["N", 0.6667, 0.3333, 0.1828], ["N", 0.8333, 0.6667, 0.1828], ["N", 0.8333, 0.1667, 0.1828], ["Ga", 0.0, 0.5, 0.2252], ["Ga", 0.1667, 0.8333, 0.2252], ["Ga", 0.0, 0.0, 0.2252], ["Ga", 0.1667, 0.3333, 0.2252], ["Ga", 0.3333, 0.6667, 0.2252], ["Ga", 0.3333, 0.1667, 0.2252], ["Ga", 0.5, 0.5, 0.2252], ["Ga", 0.6667, 0.8333, 0.2252], ["Ga", 0.5, 0.0, 0.2252], ["Ga", 0.6667, 0.3333, 0.2252], ["Ga", 0.8333, 0.6667, 0.2252], ["Ga", 0.8333, 0.1667, 0.2252], ["N", 0.1667, 0.6667, 0.2391], ["N", 0.3333, 1.0, 0.2391], ["N", 0.1667, 0.1667, 0.2391], ["N", 0.3333, 0.5, 0.2391], ["N", 0.5, 0.8333, 0.2391], ["N", 0.5, 0.3333, 0.2391], ["N", 0.6667, 0.6667, 0.2391], ["N", 0.8333, 1.0, 0.2391], ["N", 0.6667, 0.1667, 0.2391], ["N", 0.8333, 0.5, 0.2391], ["N", 0.0, 0.8333, 0.2391], ["N", 1.0, 0.3333, 0.2391], ["H", 0.3333, 1.0, 0.2612], ["H", 0.1667, 0.1667, 0.2612], ["H", 0.3333, 0.5, 0.2612], ["H", 0.5, 0.8333, 0.2612], ["H", 0.6667, 0.6667, 0.2612], ["H", 0.6667, 0.1667, 0.2612], ["H", 0.8333, 0.5, 0.2612], ["H", 0.0, 0.8333, 0.2612], ["H", 1.0, 0.3333, 0.2612], ["O", 0.2159, 0.737, 0.7751], ["O", 0.6929, 0.3761, 0.9625], ["Hf", 0.4638, 0.4181, 0.7327], ["O", 0.3132, 0.0901, 0.8573], ["Pr", 0.8538, 0.8786, 0.931], ["O", 0.1831, 0.3222, 0.6477], ["N", 0.9791, 0.7609, 0.7494], ["Hf", 0.7559, 0.9069, 0.8241], ["O", 0.8459, 0.1688, 0.6431], ["O", 0.0156, 0.0423, 0.7503], ["Pr", 0.2745, 0.0351, 0.9375], ["O", 0.8232, 0.809, 0.7021], ["O", 0.0571, 0.6576, 0.8777], ["O", 0.4797, 0.9764, 0.6489], ["Hf", 0.8073, 0.1753, 0.8804], ["O", 0.6308, 0.5224, 0.7616], ["O", 0.4692, 0.97, 0.7986], ["N", 0.5018, 0.5031, 0.6499], ["O", 0.4684, 0.4684, 0.9017], ["Hf", 0.5818, 0.9361, 0.7679], ["Hf", 0.3195, 0.4863, 0.6761], ["O", 0.5378, 0.2648, 0.8101], ["N", 0.1616, 0.486, 0.9122], ["N", 0.7867, 0.6041, 0.9061], ["Hf", 0.8629, 0.8523, 0.7503], ["O", 0.941, 0.3485, 0.8544], ["Hf", 0.8542, 0.6676, 0.866], ["O", 0.3665, 0.6899, 0.9581], ["O", 0.1608, 0.9809, 0.694], ["Hf", 0.4988, 0.3346, 0.668], ["O", 0.3255, 0.888, 0.9076], ["Pr", 0.828, 0.5189, 0.738], ["O", 0.4888, 0.9732, 0.7366], ["N", 0.3321, 0.3237, 0.6958], ["Hf", 0.3654, 0.058, 0.8148], ["O", 0.0076, 0.4756, 0.9621], ["Hf", 0.513, 0.6531, 0.8638], ["O", 0.1801, 0.2165, 0.8137], ["O", 0.7493, 0.5013, 0.8419], ["Hf", 0.6284, 0.4706, 0.8035], ["N", 0.3313, 0.1534, 0.6496], ["O", 0.1061, 0.9495, 0.9018], ["N", 0.531, 0.2597, 0.9179], ["Hf", 0.3478, 0.7421, 0.8116], ["O", 0.845, 0.3216, 0.9127], ["Hf", 0.6654, 0.2063, 0.9374], ["O", 0.4634, 0.7358, 0.7757], ["O", 0.7428, 0.9551, 0.7426], ["Pr", 0.788, 0.2809, 0.815], ["O", 0.2593, 0.8469, 0.8327], ["Pr", 0.0075, 0.6314, 0.9308], ["Pr", 0.2527, 0.9325, 0.7405], ["Hf", 0.3591, 0.5369, 0.929], ["O", 0.3453, 0.4159, 0.7718], ["O", 0.7244, 0.0756, 0.6941], ["O", 0.0795, 0.2943, 0.7572], ["Pr", 0.0379, 0.7634, 0.7985], ["O", 0.6654, 0.8672, 0.9573], ["O", 0.8194, 0.6773, 0.6497], ["Hf", 0.8395, 0.0237, 0.6681], ["O", 0.835, 0.6869, 0.9597], ["O", 0.9651, 0.1547, 0.9065], ["Hf", 0.9109, 0.1652, 0.733], ["O", 0.3116, 0.6423, 0.6496], ["O", 0.6499, 0.0438, 0.9104], ["O", 0.1708, 0.5062, 0.7], ["N", 0.994, 0.9817, 0.6503], ["N", 0.2865, 0.8239, 0.6951], ["Hf", 0.1987, 0.8723, 0.8729], ["Hf", 0.1429, 0.6371, 0.6754], ["O", 0.6546, 0.3167, 0.6477], ["Pr", 0.5146, 0.8629, 0.6939], ["O", 0.6649, 0.8276, 0.6533], ["O", 0.7372, 0.7614, 0.8588], ["O", 0.4931, 0.5043, 0.9594], ["O", 0.1877, 0.3485, 0.86], ["O", 0.2023, 0.5279, 0.802], ["Hf", 0.2897, 0.425, 0.8211], ["O", 0.831, 0.1893, 0.9614], ["Hf", 0.4927, 0.8637, 0.9297], ["O", 0.7491, 0.0543, 0.7975], ["Hf", 0.1619, 0.158, 0.6752], ["N", 0.9961, 0.1575, 0.6959], ["O", 0.3576, 0.212, 0.7454], ["Hf", 0.648, 0.6441, 0.6806], ["N", 0.4872, 0.7163, 0.9052], ["Pr", 0.0918, 0.1124, 0.8631], ["O", 0.0206, 0.8505, 0.8488], ["O", 0.1352, 0.8014, 0.6456], ["Hf", 0.3034, 0.9608, 0.6638], ["Hf", 0.014, 0.3139, 0.9363], ["O", 0.6606, 0.1899, 0.8572], ["O", 0.8606, 0.0581, 0.8529], ["Hf", 0.1948, 0.1908, 0.7706], ["Pr", 0.2367, 0.5445, 0.7522], ["O", 0.0408, 0.012, 0.9599], ["O", 0.1642, 0.8232, 0.9605], ["N", 0.2121, 0.011, 0.7879], ["N", 0.4813, 0.6171, 0.7063], ["Pr", 0.5308, 0.3111, 0.8676], ["O", 0.8197, 0.4811, 0.7897], ["N", 0.6298, 0.4605, 0.7018], ["O", 0.5559, 0.8119, 0.8324], ["N", 0.494, 0.491, 0.8338], ["Hf", 0.1323, 0.4976, 0.8699], ["Hf", 0.9751, 0.8094, 0.6769], ["O", 0.9723, 0.63, 0.6932], ["O", 0.0042, 0.4877, 0.6468], ["O", 0.1866, 0.3476, 0.9593], ["O", 0.8631, 0.3226, 0.7286], ["Pr", 0.8282, 0.3172, 0.6771], ["Hf", 0.6183, 0.4693, 0.9316], ["O", 0.8237, 0.8196, 0.7943], ["O", 0.4992, 0.0326, 0.9599], ["N", 0.3204, 0.6172, 0.8496]]}, "definitions": "The barrier for holes is the channel's valence edge less the insulator's, and that for electrons is the insulator's conduction edge less the channel's. By our own rule, the glass's valence edge passes over one filled level for every 20 anions, which in oxides usually puts it 0.2 to 0.7 eV under the highest, and with nitrogen can put it further. Its conduction edge passes over up to as many empty levels that are spread over fewer than ten atoms.", "run_times": ["r²SCAN and HSE06 on the channel's crystal in our DFT code (4 atoms): 11 s on 16 vCPUs (Intel Xeon).", "melt, quench and vibrations of the glass with PET-MAD, 6 runs (99 atoms): 1,140 to 2,094 s each on 4 vCPUs (AMD EPYC).", "r²SCAN relaxation of the glass in our DFT code, 6 runs (99 atoms): 372 to 2,783 s each on 16 vCPUs (Intel Xeon).", "levels of the glass in our DFT code, once with HSE06 and twice with dielectric-dependent PBE0, 6 runs (99 atoms): 590 to 919 s each on 16 vCPUs (Intel Xeon).", "melt and quench of the insulator on the channel with PET-MAD, 10 runs (283 atoms): 913 to 1,667 s each on 16 vCPUs (AMD EPYC, Intel Xeon).", "r²SCAN relaxation of the stack in our DFT code, 10 runs (373 atoms): 559 to 2,962 s each on 16 vCPUs (Intel Xeon)."]}